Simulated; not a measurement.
{"formula": "VCoPd6", "space_group": "P4/mmm", "property": "magnetic moments under pressure", "method": {"name": "r²SCAN, from cells of slightly less and more volume with the shape and atoms relaxed, at 0 K", "program": "dft", "known_error": "In our tests of r²SCAN on three strongly magnetic metals, the net moment's fall with pressure was within 12% of the measured one in two of them, but three times too small in YFe₂, and in 29 crystals whose d ln m/d ln V was 1 or more, another meta-GGA found no magnetic order in half, and typically differed by a factor of two in the rest."}, "notes": ["The remaining notes are on the crystal's structure and ground state.", "r²SCAN puts the magnetic metals Cr, Fe and Co too low in energy beside many of their compounds, so one that has been made can seem unstable, most of all where that element is among its competing phases.", "r²SCAN can give a metal moments that are too large, or that the real one lacks, and can choose the wrong order."], "values": {"log_moment_slope_with_log_volume": 1.06, "hydrostatic_bulk_modulus_GPa": 183}, "structure": {"cell": {"a": 3.861, "c": 7.715}, "sites": [["V", "1a", 0, 0, 0], ["Co", "1b", 0, 0, 0.5], ["Pd", "1c", 0.5, 0.5, 0], ["Pd", "1d", 0.5, 0.5, 0.5], ["Pd", "4i", 0, 0.5, 0.2472]], "relaxed_in": "r²SCAN", "starting_structure": "a calculated one from the Alexandria database"}, "ground_state": {"method": "r²SCAN", "program": "dft", "energy_above_hull_meV_per_atom": 31, "magnetic_order": "antiferromagnetic"}, "notes_on_the_results": {"notes": ["With 2% less and more volume (steps of 0.02 in ln V), and the shape and atoms relaxed, in the same magnetic order, the pressure changes by +3.87 and −3.47 GPa, which is a bulk modulus of 183 GPa. Each 1% of volume changes a by 0.33% and c by 0.35%.", "The integral of the spin density's size, which is 0.56 μB per atom, changes by −2.14% when squeezed and by +2.09% when stretched, so d ln m/d ln V is 1.06."]}, "run_times": {"this_property": ["r²SCAN relaxation in a fixed cell, 7 runs (16 atoms, 392 k-points, spin-polarised): from 32 s (1 step) to 76 s (3 steps) on 16 vCPUs (Intel Xeon), summing to 6.4 min."]}}